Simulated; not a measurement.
{"molecule": "Ir(OAc)3", "what": "How tris(acetato)iridium ionises, takes up an electron and breaks into ions, in the gas", "formula": "C6H9IrO6", "ligands": {"OAc": "acetato"}, "about": "Each species is calculated as one molecule in vacuum, in its lowest form found. Molecules are chosen to fill series, and some have never been made.", "series": ["The ions of M(OAc)3, in the gas", "The ions of IrX3, in the gas", "The ions of Ir(OAc)ₙ, in the gas", "Ions by the loss of OAc from M(OAc)3, in the gas", "Ions by the loss of X from IrX3, in the gas", "Ions by the loss of OAc from Ir(OAc)ₙ, in the gas"], "method": {"program": "PySCF 2.15.1, with density fitting. Our own code converges most of its orbitals, by direct minimisation, moves the atoms, and does some of its sums in a faster order.", "structures": "Relaxed in ωB97X-D3(BJ) and def2-TZVP (def2-SVP on C and H past 12 atoms), with core potentials beyond Kr, and with diffuse s and p functions for an anion. Differences of its forces gave the harmonic vibrations. Hirshfeld's charges and spins rest on spherical, spin-restricted Hartree–Fock atoms in their ground configurations, with fractional fillings.", "search": "A neutral's shapes, conformers and spins were searched with the learned potential OrbMol-v2, and then with DFT. Each ion was relaxed in its likely spins, first in def2-SVP, from the neutral's structure, from forms that the potential proposed and, with up to 8 atoms, from stretched and bent ones. It's the lowest form that any start reached, even if its bonds changed. Other isomers weren't searched for, and may lie lower.", "energies": "Differences of single points on those structures, with all electrons and scalar relativity (X2C), in x2c-TZVPPall with diffuse s, p and d functions (on H, x2c-TZVPall with a diffuse s). Each electronic state is the lowest found in ωB97X-D3(BJ), and the other methods start from it. Open shells are unrestricted, and so is a singlet where that was found to lower it. The main method is ωB97M-V, whose VV10 term is added after convergence, and B2GP-PLYP is a double hybrid. Each species has the spin that is lowest in ωB97M-V, unless all three other functionals put another lower. PBE0, and r²SCAN more so, tend to spread a hole or an extra electron too widely, which makes such ions too stable. An anion counts only if it holds its electron, in ωB97M-V and at its own structure, since the energy of one that doesn't depends on the basis.", "shared_terms": "Every method's value includes the same spin–orbit shift, from two-component X2C with Boettger's screening, in a split-valence basis, with 30% exact and 70% non-collinear Slater exchange, whose spin part is scaled where a transition metal's spin would otherwise change. In tests that scaling itself lowered a state by up to 0.14 eV (2% of an ionisation energy), and which states had it isn't recorded. The shift can also miss much of a degenerate level's lowering, which matters most in small radicals of heavy metals. Adiabatic values and thresholds are for 0 K, with the same unscaled zero-point energies. Vertical ones have none. An affinity is positive where the anion lies below the neutral.", "neutrals_whose_search_was_refined_in_PBE0-D3(BJ)_in_dft": ["Ir(OAc)3", "Ir(OAc)2", "OAc"]}, "checks_against_measurements": ["On 24 measured vertical ionisation energies of transition metals' compounds (d⁰ and d¹⁰ halides and oxides, metallocenes and two carbonyls), ωB97M-V is off by a mean of 0.22 eV (2.3%), which passes the limit of 5% that was set beforehand, as do its trends. It had no case like this one, so this counts as unchecked.", "On 23 measured adiabatic ionisation energies of transition metals' compounds (small oxides, carbonyls, Cp compounds and three monofluorides), ωB97M-V is off by a mean of 0.22 eV (2.9%), which passes the limit of 5% that was set beforehand, as do its trends. It had no case like this one, so this counts as unchecked.", "On 36 measured adiabatic electron affinities of transition metals' compounds (mostly oxides and carbonyls, with only two halides), ωB97M-V is off by a mean of 0.20 eV (9.8%), which passes the limit of 12% that was set beforehand, as do its trends. It had no case like this one, so this counts as unchecked.", "On 14 measured vertical detachment energies (two thirds of them of metal halides' closed-shell anions), ωB97M-V is off by a mean of 0.13 eV (2.7%), but that is too few to judge. It gave no value for 1 more. Its mean signed error is -2.0%, and its largest is 0.22 eV. Its differences between related molecules are 17% off, and 5 of the 5 that are clearly not zero have the right sign. The other methods' mean errors are PBE0-D3(BJ) 11.1% on 14, r²SCAN-D4 15.0% on 14, B2GP-PLYP-D3(BJ) 5.4% on 14, CCSD(T) 1.2% on 14.", "On 16 measured thresholds of dissociative ionisation (of halomethanes, three hydrides and three carbonyls), ωB97M-V is off by a mean of 0.25 eV (2.1%), which passes the limit of 3% that was set beforehand, as do its trends. It had no case like this one, so this counts as unchecked.", "Vertical affinities and the other thresholds have no check of their own."], "check_of_the_search": "120 of these molecules, of up to 25 atoms, were drawn at random and calculated again from other starts, with twice the search. Of 63 main-group ones, 59 kept their ionisation energies and adiabatic affinity within 0.05 eV (about 0.5% of an ionisation energy), and in 1 a value changed by over 0.2 eV or only one search found the ion. Of 57 with a transition metal, 54 kept their ionisation energies and adiabatic affinity within 0.05 eV (about 0.5% of an ionisation energy), and in none a value changed by over 0.2 eV or only one search found the ion.", "check_in_a_second_code": "Psi4 1.11 repeated ωB97M-V's single points for 56 small molecules drawn at random, from its own first guess and with no search for the electronic state. Of 99 adiabatic ionisation energies and affinities, 88 agree within 0.02 eV (about 0.2% of an ionisation energy, or 1% of an affinity), and 9 differ by over 0.1 eV. In 8 of those Psi4's total energies are the higher, as they would be if it stopped in a higher state. The median difference is 0.3 meV. ", "ionisation": {"vertical_ionisation_energy": {"eV": {"ωB97M-V": 8.21, "PBE0-D3(BJ)": 7.93, "r²SCAN-D4": 7.66, "B2GP-PLYP-D3(BJ)": 8.05}, "agreement": "They agree on its sign, and span 0.55 eV (7% of ωB97M-V's).", "of_which_eV": {"spin–orbit": -0.17}}, "adiabatic_ionisation_energy": {"eV": {"ωB97M-V": 8.01, "PBE0-D3(BJ)": 7.73, "r²SCAN-D4": 7.52, "B2GP-PLYP-D3(BJ)": 7.89}, "agreement": "They agree on its sign, and span 0.49 eV (6% of ωB97M-V's).", "of_which_eV": {"zero-point": -0.02, "spin–orbit": -0.13}}, "the_ion's_relaxation_from_the_neutral's_structure_in_ωB97M-V_eV": -0.22, "the_orbital_that_is_emptied_in_ωB97M-V": {"percent_on": {"Ir 5d": 80, "O 2p": 15}, "rms_radius_Å": 1.3, "without_that_electron_it_is_a": "doublet"}}, "attachment": {"adiabatic_electron_affinity": {"eV": {"ωB97M-V": 1.35, "PBE0-D3(BJ)": 1.25, "r²SCAN-D4": 1.16, "B2GP-PLYP-D3(BJ)": 1.32}, "agreement": "They agree on its sign, and span 0.19 eV (14% of ωB97M-V's).", "of_which_eV": {"zero-point": 0.1, "spin–orbit": 0.08}}, "anion's_vertical_detachment_energy": {"eV": {"ωB97M-V": 3.11, "PBE0-D3(BJ)": 2.9, "r²SCAN-D4": 2.69, "B2GP-PLYP-D3(BJ)": 3.08}, "agreement": "They agree on its sign, and span 0.42 eV (14% of ωB97M-V's).", "of_which_eV": {"spin–orbit": -0.16}}, "the_extra_electron's_orbital_in_the_relaxed_anion_in_ωB97M-V": {"percent_on": {"Ir 5d": 81, "O 2p": 13}, "rms_radius_Å": 1.4, "without_that_electron_it_is_a": "triplet"}, "notes": ["At the neutral's structure, Ir(OAc)3⁻ isn't bound in these calculations, so no vertical affinity is given."]}, "breaking": {"a_threshold_is": "The least energy that an electron has to bring, for two parts at rest in their lowest forms. An ion can appear later than that, since no barrier or rate of breaking is calculated, and attachment happens only at the molecule's resonances, which aren't calculated either. A negative threshold means that the step gives out energy. To break a bond into neutrals or an ion pair, an electron usually has to excite the molecule first, which can take several eV more than the energy given. Only the breaks that are listed were calculated, and another, such as one within a ligand or the loss of H2 or HX, may need less.", "breaks": [{"parts": [{"species": "Ir(OAc)2", "name": "bis(acetato)iridium", "spins": {"Ir(OAc)2": "doublet", "Ir(OAc)2⁺": "triplet", "Ir(OAc)2⁻": "singlet"}, "in_ωB97M-V_eV": {"adiabatic ionisation energy": 7.98, "adiabatic electron affinity": 1.16}}, {"species": "OAc", "name": "the neutral radical of the acetato ligand", "spins": {"OAc": "doublet", "OAc⁺": "singlet", "OAc⁻": "singlet"}, "in_ωB97M-V_eV": {"adiabatic ionisation energy, to OAc⁺ (rearranged)": 7.61, "adiabatic electron affinity": 3.23}, "notes": ["OAc⁺ has 1 stretched or broken C–C bond (2.47 Å) and 1 new C–O contact at a bonding distance (1.56 Å).", "In the search's def2-SVP, the lowest form with the neutral's bonds is a triplet 3.3 eV higher, which may not be a minimum."]}], "thresholds": [{"bond dissociation energy at 0 K": "Ir(OAc)3 → Ir(OAc)2 + OAc", "eV": {"ωB97M-V": 3.45, "PBE0-D3(BJ)": 3.26, "r²SCAN-D4": 3.25, "B2GP-PLYP-D3(BJ)": 3.36}, "agreement": "They agree on its sign, and span 0.20 eV (6% of ωB97M-V's).", "of_which_eV": {"zero-point": -0.17, "spin–orbit": -0.06}}, {"dissociative ionisation": "e⁻ + Ir(OAc)3 → Ir(OAc)2⁺ + OAc + 2 e⁻", "eV": {"ωB97M-V": 11.43, "PBE0-D3(BJ)": 11.11, "r²SCAN-D4": 10.97, "B2GP-PLYP-D3(BJ)": 11.36}, "agreement": "They agree on its sign, and span 0.46 eV (4% of ωB97M-V's).", "of_which_eV": {"zero-point": -0.19, "spin–orbit": -0.22}, "dissociation_energy_of_Ir(OAc)3⁺_into_these_in_ωB97M-V_eV": 3.42}, {"dissociative ionisation": "e⁻ + Ir(OAc)3 → Ir(OAc)2 + OAc⁺ (rearranged) + 2 e⁻", "eV": {"ωB97M-V": 11.06, "PBE0-D3(BJ)": 11.14, "r²SCAN-D4": 11.27, "B2GP-PLYP-D3(BJ)": 10.98}, "agreement": "They agree on its sign, and span 0.29 eV (3% of ωB97M-V's).", "of_which_eV": {"zero-point": -0.08, "spin–orbit": -0.06}, "dissociation_energy_of_Ir(OAc)3⁺_into_these_in_ωB97M-V_eV": 3.05}, {"dissociative attachment": "e⁻ + Ir(OAc)3 → Ir(OAc)2⁻ + OAc", "eV": {"ωB97M-V": 2.29, "PBE0-D3(BJ)": 2.15, "r²SCAN-D4": 2.14, "B2GP-PLYP-D3(BJ)": 2.07}, "agreement": "They agree on its sign, and span 0.22 eV (10% of ωB97M-V's).", "of_which_eV": {"zero-point": -0.2, "spin–orbit": 0.1}, "dissociation_energy_of_Ir(OAc)3⁻_into_these_in_ωB97M-V_eV": 3.64}, {"dissociative attachment": "e⁻ + Ir(OAc)3 → Ir(OAc)2 + OAc⁻", "eV": {"ωB97M-V": 0.22, "PBE0-D3(BJ)": 0.24, "r²SCAN-D4": 0.38, "B2GP-PLYP-D3(BJ)": 0.2}, "agreement": "They agree on its sign, and span 0.18 eV (82% of ωB97M-V's).", "of_which_eV": {"zero-point": -0.14, "spin–orbit": -0.06}, "dissociation_energy_of_Ir(OAc)3⁻_into_these_in_ωB97M-V_eV": 1.58}, {"ion pair": "e⁻ + Ir(OAc)3 → Ir(OAc)2⁺ + OAc⁻ + e⁻", "eV": {"ωB97M-V": 8.2, "PBE0-D3(BJ)": 8.09, "r²SCAN-D4": 8.1, "B2GP-PLYP-D3(BJ)": 8.2}, "agreement": "They agree on its sign, and span 0.11 eV (1% of ωB97M-V's).", "of_which_eV": {"zero-point": -0.16, "spin–orbit": -0.22}}]}], "notes": ["In ωB97M-V the lowest dissociative ionisation here is e⁻ + Ir(OAc)3 → Ir(OAc)2 + OAc⁺ (rearranged) + 2 e⁻, at 11.06 eV. Another is lower in PBE0-D3(BJ) and r²SCAN-D4.", "Of the thresholds given, the lowest whose ion keeps its own bonds is e⁻ + Ir(OAc)3 → Ir(OAc)2⁺ + OAc + 2 e⁻, at 11.43 eV.", "In ωB97M-V the lowest dissociative attachment here is e⁻ + Ir(OAc)3 → Ir(OAc)2 + OAc⁻, at 0.22 eV. It's the lowest in the other methods too."]}, "structures": [{"species": "Ir(OAc)3", "spin": "singlet", "in_ωB97X-D3(BJ)": {"parts": [{"part": "Ir", "count": 1, "Hirshfeld_charge_e": 0.36}, {"part": "OAc", "count": 3, "distances_Å": {"Ir–O": [2.071, 2.071]}, "Hirshfeld_charge_e": -0.12}], "angles_degrees": {"O–Ir–O": [63, 86, 106, 166]}, "zero_point_energy_eV": 4.3, "atoms_Å": "Ir 0.000 0.000 0.000; O 0.501 -1.609 -1.203; C 0.060 -1.002 -2.234; C 0.059 -1.629 -3.590; O -0.407 0.165 -2.023; H 0.882 -2.350 -3.674; H 0.135 -0.855 -4.364; H -0.893 -2.166 -3.724; O 0.245 -0.637 1.955; C -0.849 -1.290 1.902; C -1.388 -2.041 3.076; O -1.467 -1.232 0.788; H -2.019 -1.357 3.666; H -2.007 -2.881 2.736; H -0.564 -2.391 3.711; O 1.453 1.439 -0.326; C 0.784 2.295 0.342; C 1.284 3.681 0.590; O -0.325 1.877 0.811; H 1.881 3.674 1.516; H 1.927 4.006 -0.238; H 0.439 4.369 0.724"}}, {"species": "Ir(OAc)3⁺", "spin": "doublet", "⟨S²⟩_in_ωB97M-V": 0.75, "spins_relaxed": ["doublet", "quartet"], "starts_relaxed": {"by the learned potential": 36, "by DFT": 3}, "in_ωB97X-D3(BJ)": {"parts": [{"part": "Ir", "count": 1, "Hirshfeld_charge_e": 0.66, "Hirshfeld_spin": 0.83}, {"part": "OAc", "count": 3, "distances_Å": {"Ir–O": [2.017, 2.019]}, "Hirshfeld_charge_e": 0.11, "Hirshfeld_spin": 0.06}], "angles_degrees": {"O–Ir–O": [64, 84, 85, 106, 107, 167, 168]}, "zero_point_energy_eV": 4.284, "atoms_Å": "Ir 0.000 0.000 0.000; O 0.423 -1.585 -1.174; C 0.035 -0.962 -2.230; C 0.024 -1.562 -3.582; O -0.367 0.231 -1.972; H 0.845 -2.286 -3.677; H 0.090 -0.777 -4.346; H -0.931 -2.100 -3.706; O -1.471 -1.179 0.723; C -0.884 -1.285 1.861; C -1.434 -2.039 3.009; O 0.227 -0.637 1.899; H -2.137 -2.805 2.659; H -0.615 -2.482 3.592; H -1.973 -1.326 3.655; O 1.464 1.354 -0.319; C 0.849 2.244 0.374; C 1.378 3.600 0.636; O -0.270 1.812 0.840; H 1.927 3.571 1.592; H 2.071 3.897 -0.162; H 0.549 4.313 0.734"}}, {"species": "Ir(OAc)3⁻", "spin": "doublet", "⟨S²⟩_in_ωB97M-V": 0.75, "spins_relaxed": ["doublet", "quartet"], "starts_relaxed": {"by the learned potential": 32, "by DFT": 4}, "in_ωB97X-D3(BJ)": {"parts": [{"part": "Ir", "count": 1, "Hirshfeld_charge_e": 0.28, "Hirshfeld_spin": 0.9}, {"part": "OAc", "count": 2, "distances_Å": {"Ir–O": [2.043, 2.788]}, "Hirshfeld_charge_e": -0.47, "Hirshfeld_spin": 0.04}, {"part": "OAc", "count": 1, "distances_Å": {"Ir–O": [2.138, 2.139]}, "Hirshfeld_charge_e": -0.33, "Hirshfeld_spin": 0.01}], "angles_degrees": {"O–Ir–O": [52, 61, 85, 93, 94, 107, 125, 137, 168]}, "zero_point_energy_eV": 4.205, "atoms_Å": "Ir 0.000 0.000 0.000; O 1.168 -1.639 -1.930; C 0.497 -0.818 -2.569; C 0.494 -0.831 -4.091; O -0.215 0.108 -2.029; H 0.626 -1.858 -4.461; H 1.344 -0.226 -4.446; H -0.432 -0.392 -4.490; O -1.310 -1.544 0.692; C -0.940 -1.330 1.886; C -1.476 -2.162 3.023; O -0.085 -0.416 2.095; H -0.818 -3.034 3.163; H -1.479 -1.577 3.953; H -2.486 -2.523 2.788; O 1.357 1.505 -0.259; C 0.795 2.628 0.026; C 1.702 3.847 -0.080; O -0.380 2.743 0.394; H 2.174 4.019 0.901; H 2.498 3.684 -0.821; H 1.110 4.737 -0.338"}}], "run_times": ["ωB97X-D3(BJ) relaxations of a neutral species, with its vibrations, and its single points in four functionals and with spin–orbit coupling, and its ions at that structure, its Hartree–Fock orbitals and its dipole in small fields, in PySCF (22 atoms): 1,966 s on 16 vCPUs (AMD EPYC).", "search over the ions' shapes, conformers and spins, with the learned potential OrbMol-v2, 3 runs (7 to 22 atoms): 53 to 109 s each on 4 vCPUs (AMD EPYC, Intel Xeon).", "ωB97X-D3(BJ) relaxations of a cation, with its vibrations, and its single points in four functionals and with spin–orbit coupling, in PySCF (22 atoms): 3,120 s on 16 vCPUs (AMD EPYC).", "ωB97X-D3(BJ) relaxations of an anion, with its vibrations, and its single points in four functionals and with spin–orbit coupling, in PySCF (22 atoms): 6,675 s on 16 vCPUs (AMD EPYC).", "ωB97X-D3(BJ) relaxations of a neutral species, with its vibrations, and its single points in four functionals and with spin–orbit coupling, and its ions at that structure, its Hartree–Fock orbitals and its dipole in small fields, in PySCF (15 atoms): 1,741 s on 8 vCPUs (AMD EPYC).", "ωB97X-D3(BJ) relaxations of a cation, with its vibrations, and its single points in four functionals and with spin–orbit coupling, in PySCF (15 atoms): 2,166 s on 8 vCPUs (AMD EPYC).", "ωB97X-D3(BJ) relaxations of an anion, with its vibrations, and its single points in four functionals and with spin–orbit coupling, in PySCF (15 atoms): 2,945 s on 8 vCPUs (Intel Xeon).", "ωB97X-D3(BJ) relaxations of a neutral species, with its vibrations, and its single points in four functionals and with spin–orbit coupling, and its ions at that structure, its Hartree–Fock orbitals and its dipole in small fields, in PySCF (7 atoms): 346 s on 4 vCPUs (AMD EPYC).", "ωB97X-D3(BJ) relaxations of a cation, with its vibrations, and its single points in four functionals and with spin–orbit coupling, in PySCF (7 atoms): 206 s on 4 vCPUs (AMD EPYC).", "ωB97X-D3(BJ) relaxations of an anion, with its vibrations, and its single points in four functionals and with spin–orbit coupling, in PySCF (7 atoms): 265 s on 4 vCPUs (AMD EPYC)."]}